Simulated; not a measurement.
{"material": "Cmcm ZrTe₅(010) on P6₃/mmc Mo₂GaC(0001)", "family": "joints between two conductors", "design": {"substrate": "Mo2GaC", "film": "ZrTe5", "fit": 1}, "method": "One abrupt interface between two stoichiometric slabs in vacuum, at 0 K, with the film strained to the substrate. Each crystal was relaxed beforehand in r²SCAN+rVV10 in VASP. The learned potential PET-MAD ranked its faces and endings, and with D3 chose the arrangement, and but for a ferromagnet set the film's thinning and inner displacements and each slab's far face, which DFT holds as they are. r²SCAN+rVV10 in our DFT code (PAW, 480 eV, dipole correction) relaxed up to 6 Å on each side of the interface, and the same atoms of each slab alone, for up to three pairs of endings. The values are those of the pair with the highest work of separation less what its two cuts cost in the potential.", "check_against_measurements": {"summary": "The works were compared with published values for 30 pairs. The 6 pairs of solid elements, whose values rest on estimated surface energies, were 0.27 J/m² off (root mean square), but the 24 of a metal on a carbide, nitride or boride, mostly measured as liquid drops and then raised by 28% (the median by which the solid metals' calculated surface energies exceed their liquids' measured surface tensions), were 1.3 J/m² too high on average, and their differences hardly beat predicting none (1.15 against 1.26 J/m²). The work functions of 41 faces, nearly all of elements, were 0.31 eV off, and 0.11 eV too low on average. Works between other compounds, and the distance, are unchecked. About a fifth of the library was added after this comparison: most of its magnets, ordered alloys and semimetals, every crystal of over 24 atoms, and those with Pr, Nd or a noble gas.", "properties": {"work of separation": {"bar": "missed, with an error in a change of 1.18 J/m², against a bar of 0.45 and 1.44 for predicting no change", "least_change_taken_as_resolved": "1.45 J/m²"}, "contact potential": {"bar": "missed, with an error in a change of 0.41 eV, against a bar of 0.30 and 0.82 for predicting no change", "least_change_taken_as_resolved": "0.45 eV"}}}, "warnings": ["Nothing tests whether the two crystals would react, or whether this interface could be grown. Other faces, endings or oxygen contents can give very different values."], "caution": "Some of these results are doubtful; see the notes after them.", "substrate": {"formula": "Mo2GaC", "space_group": "P6_3/mmc", "lattice_lengths_A": [3.046, 3.046, 13.104], "face": "(0001)", "cells_in_the_ending": 1, "outer_planes_before_relaxing": "Mo, C at 1.2 Å, Mo at 2.3 Å", "bare_work_function_eV": 4.73}, "film": {"formula": "ZrTe5", "space_group": "Cmcm", "lattice_lengths_A": [4.016, 14.85, 13.684], "face": "(010)", "cells_in_the_ending": 1, "outer_planes_before_relaxing": "Te₂, ZrTe at 1.6 Å, Te₂ at 2.1 Å", "bare_work_function_eV": 4.61}, "fit": "2 cells of ZrTe₅(010) on 14 of Mo₂GaC(0001), with [100] along [5-4-10], in 112.5 Å² and 160 atoms; the film is strained by +2.0% and +0.3% in the plane and −0.5% along its normal", "values": {"work_of_separation_J_per_m2": 1.96, "shortest_distance_across_A": 2.6, "contact_potential_eV": -0.11}, "standard_errors": {}, "definitions": {"work_of_separation_J_per_m2": "The energy to part the interface into two relaxed slabs, with the film still strained.", "shortest_distance_across_A": "The shortest distance between an atom of the substrate and one of the film.", "contact_potential_eV": "The film's work function less the substrate's, on the bare faces that join."}, "search": ["the learned potential PET-MAD, with D3's dispersion, relaxed 64 placings of 2 pairs of endings, and has a work of separation of 2.44 J/m² for this one", "Mo₂GaC ends, before relaxing and in one cell of its face, in Mo, C at 1.2 Å, Mo at 2.3 Å", "ZrTe₅ ends, before relaxing and in one cell of its face, in Te₂, ZrTe at 1.6 Å, Te₂ at 2.1 Å"], "other_endings": [], "bonding": "shortest distance across 2.60 Å (Te–Mo, the film's atom first); contacts within 1.17 times their covalent radii and 0.7 Å of both atoms' shortest: Te–Mo 18.7 per nm² at 2.60–3.24 Å", "structure": {"cell_A": [[-1.523, 7.914, 0.0], [-13.708, -2.638, 0.0], [0.0, 0.0, 38.4]], "symbols": "Ga Mo C Mo Ga Mo C Mo Ga Mo C Mo Ga Mo C Mo Ga Mo C Mo Ga Mo C Mo Ga Mo C Mo Ga Mo C Mo Ga Mo C Mo Ga Mo C Mo Ga Mo C Mo Ga Mo C Mo Ga Mo C Mo Ga Mo C Mo Ga Mo C Mo Ga Mo C Mo Ga Mo C Mo Ga Mo C Mo Ga Mo C Mo Ga Mo C Mo Ga Mo C Mo Ga Mo C Mo Ga Mo C Mo Ga Mo C Mo Ga Mo C Mo Ga Mo C Mo Ga Mo C Mo Ga Mo C Mo Te Te Te Zr Te Te Te Te Zr Te Te Te Te Te Te Zr Te Te Te Te Zr Te Te Te Te Te Te Zr Te Te Te Te Zr Te Te Te Te Te Te Zr Te Te Te Te Zr Te Te Te", "substrate_atoms": 112, "positions_from_the_learned_potential_A": [[-12.18, 1.76, 6.59], [-10.66, 0.89, 8.68], [-12.18, 0.0, 9.84], [-12.18, 1.76, 11.03], [-10.66, 0.88, 13.12], [-12.16, 1.78, 15.15], [-12.15, -0.01, 16.29], [-10.64, 0.89, 17.41], [-13.7, 4.4, 6.59], [-12.18, 3.52, 8.68], [-13.71, 2.64, 9.84], [-13.71, 4.4, 11.03], [-12.18, 3.52, 13.12], [-13.7, 4.4, 15.21], [-13.69, 2.63, 16.36], [-12.16, 3.5, 17.46], [-9.14, 1.76, 6.59], [-7.61, 0.89, 8.68], [-9.14, 0.0, 9.84], [-9.14, 1.76, 11.03], [-7.62, 0.88, 13.12], [-9.11, 1.76, 15.17], [-9.1, -0.03, 16.41], [-7.61, 0.87, 17.55], [-10.66, 4.4, 6.59], [-9.14, 3.52, 8.68], [-10.66, 2.64, 9.84], [-10.66, 4.4, 11.03], [-9.14, 3.52, 13.12], [-10.65, 4.42, 15.2], [-10.63, 2.65, 16.32], [-9.13, 3.49, 17.54], [-10.66, -0.88, 6.59], [-9.14, -1.75, 8.68], [-12.18, 5.28, 9.84], [-10.66, -0.87, 11.03], [-9.14, -1.76, 13.12], [-10.62, -0.92, 15.2], [-12.15, 5.3, 16.47], [-9.1, -1.74, 17.63], [-6.09, 1.76, 6.59], [-4.57, 0.89, 8.68], [-6.09, 0.0, 9.84], [-6.09, 1.76, 11.03], [-4.57, 0.88, 13.12], [-6.1, 1.75, 15.23], [-6.09, -0.02, 16.43], [-4.66, 0.91, 17.64], [-7.61, 4.4, 6.59], [-6.09, 3.52, 8.68], [-7.62, 2.64, 9.84], [-7.61, 4.4, 11.03], [-6.09, 3.52, 13.12], [-7.62, 4.41, 15.21], [-7.63, 2.65, 16.39], [-6.17, 3.49, 17.64], [-7.61, -0.88, 6.59], [-7.61, 6.16, 8.68], [-9.14, 5.28, 9.84], [-7.61, -0.87, 11.03], [-7.62, 6.16, 13.12], [-7.61, -0.9, 15.23], [-9.16, 5.28, 16.47], [-7.65, 6.17, 17.59], [-3.04, 1.76, 6.59], [-1.52, 0.89, 8.68], [-3.05, 0.0, 9.84], [-3.04, 1.76, 11.03], [-1.52, 0.88, 13.12], [-3.06, 1.75, 15.25], [-3.09, 0.01, 16.48], [-1.5, 0.86, 17.56], [-4.57, 4.4, 6.59], [-3.04, 3.52, 8.68], [-4.57, 2.64, 9.84], [-4.57, 4.4, 11.03], [-3.05, 3.52, 13.12], [-4.6, 4.39, 15.23], [-4.62, 2.63, 16.41], [-3.09, 3.47, 17.52], [-4.57, -0.88, 6.59], [-4.57, 6.16, 8.68], [-6.09, 5.28, 9.84], [-4.57, -0.87, 11.03], [-4.57, 6.16, 13.12], [-6.1, 7.0, 15.23], [-6.12, 5.25, 16.48], [-4.57, 6.16, 17.52], [-13.7, -0.88, 6.59], [-12.18, -1.75, 8.68], [-13.71, -2.63, 9.84], [-13.71, -0.87, 11.03], [-12.18, -1.76, 13.12], [-13.72, -0.9, 15.23], [-15.22, 5.27, 16.44], [-12.18, -1.73, 17.58], [-1.52, 4.4, 6.59], [-13.71, 0.89, 8.68], [-1.52, 2.64, 9.84], [-1.52, 4.4, 11.03], [-13.71, 0.88, 13.12], [-1.55, 4.42, 15.22], [-1.53, 2.64, 16.39], [-13.64, 0.86, 17.47], [-3.04, 7.04, 6.59], [-1.52, 6.16, 8.68], [-3.05, 5.28, 9.84], [-3.04, 7.04, 11.03], [-1.52, 6.16, 13.12], [-3.06, 7.04, 15.25], [-3.07, 5.26, 16.43], [-1.49, 6.18, 17.55], [-9.79, 6.08, 31.81], [-7.09, 6.6, 31.8], [-0.49, 1.7, 30.43], [-8.06, 4.36, 30.11], [-4.15, 7.16, 29.72], [-12.73, 5.52, 29.73], [-4.75, 0.89, 28.57], [-9.84, -0.08, 28.57], [-1.59, 7.65, 28.23], [-8.48, 6.33, 27.9], [-12.8, -0.66, 26.53], [-1.8, 1.45, 26.53], [-9.41, 4.1, 24.46], [-6.71, 4.62, 24.47], [-1.69, 7.57, 23.51], [-8.34, 6.35, 22.77], [-3.85, 4.64, 22.71], [-12.62, 3.6, 23.1], [-5.61, 6.63, 21.82], [-10.43, 5.79, 20.67], [-13.7, -1.49, 21.03], [-7.88, 3.6, 19.9], [-13.43, 4.27, 19.65], [-3.18, 6.95, 19.69], [-9.03, 2.13, 31.81], [-6.33, 2.64, 31.8], [-1.25, 5.66, 30.43], [-7.3, 0.41, 30.11], [-3.39, 3.21, 29.72], [-11.97, 1.56, 29.73], [-5.51, 4.85, 28.57], [-10.6, 3.88, 28.57], [-0.83, 3.69, 28.23], [-7.72, 2.38, 27.9], [-13.56, 3.3, 26.53], [-2.56, 5.41, 26.53], [-8.65, 0.14, 24.46], [-5.94, 0.66, 24.47], [-14.18, 0.61, 23.18], [-7.84, 2.38, 22.86], [-2.62, 1.28, 22.63], [-11.05, -1.38, 22.5], [-4.59, 2.73, 19.68], [-10.45, 1.81, 21.97], [-1.34, 5.52, 21.64], [-6.37, -0.13, 19.73], [-11.91, 0.26, 19.57], [-1.46, 3.31, 19.69]], "relaxed_positions_A": [[-12.18, 1.76, 6.59], [-10.66, 0.89, 8.68], [-12.18, 0.0, 9.84], [-12.18, 1.76, 11.03], [-10.66, 0.88, 13.12], [-12.18, 1.76, 15.16], [-12.17, -0.02, 16.35], [-10.64, 0.88, 17.41], [-13.7, 4.4, 6.59], [-12.18, 3.52, 8.68], [-13.71, 2.64, 9.84], [-13.71, 4.4, 11.03], [-12.18, 3.52, 13.12], [-13.71, 4.42, 15.2], [-13.7, 2.65, 16.33], [-12.2, 3.52, 17.45], [-9.14, 1.76, 6.59], [-7.61, 0.89, 8.68], [-9.14, 0.0, 9.84], [-9.14, 1.76, 11.03], [-7.62, 0.88, 13.12], [-9.11, 1.77, 15.18], [-9.13, -0.05, 16.38], [-7.61, 0.86, 17.49], [-10.66, 4.4, 6.59], [-9.14, 3.52, 8.68], [-10.66, 2.64, 9.84], [-10.66, 4.4, 11.03], [-9.14, 3.52, 13.12], [-10.65, 4.42, 15.22], [-10.64, 2.66, 16.36], [-9.11, 3.51, 17.5], [-10.66, -0.88, 6.59], [-9.14, -1.75, 8.68], [-12.18, 5.28, 9.84], [-10.66, -0.87, 11.03], [-9.14, -1.76, 13.12], [-10.65, -0.9, 15.19], [-12.16, 5.3, 16.43], [-9.12, -1.73, 17.59], [-6.09, 1.76, 6.59], [-4.57, 0.89, 8.68], [-6.09, 0.0, 9.84], [-6.09, 1.76, 11.03], [-4.57, 0.88, 13.12], [-6.06, 1.77, 15.23], [-6.1, -0.01, 16.37], [-4.64, 0.9, 17.61], [-7.61, 4.4, 6.59], [-6.09, 3.52, 8.68], [-7.62, 2.64, 9.84], [-7.61, 4.4, 11.03], [-6.09, 3.52, 13.12], [-7.6, 4.4, 15.2], [-7.6, 2.65, 16.38], [-6.16, 3.54, 17.63], [-7.61, -0.88, 6.59], [-7.61, 6.16, 8.68], [-9.14, 5.28, 9.84], [-7.61, -0.87, 11.03], [-7.62, 6.16, 13.12], [-7.62, -0.9, 15.21], [-9.15, 5.27, 16.43], [-7.63, 6.16, 17.52], [-3.04, 1.76, 6.59], [-1.52, 0.89, 8.68], [-3.05, 0.0, 9.84], [-3.04, 1.76, 11.03], [-1.52, 0.88, 13.12], [-3.04, 1.77, 15.26], [-3.06, 0.03, 16.43], [-1.52, 0.85, 17.57], [-4.57, 4.4, 6.59], [-3.04, 3.52, 8.68], [-4.57, 2.64, 9.84], [-4.57, 4.4, 11.03], [-3.05, 3.52, 13.12], [-4.57, 4.39, 15.23], [-4.61, 2.64, 16.43], [-3.03, 3.48, 17.55], [-4.57, -0.88, 6.59], [-4.57, 6.16, 8.68], [-6.09, 5.28, 9.84], [-4.57, -0.87, 11.03], [-4.57, 6.16, 13.12], [-6.08, 7.03, 15.22], [-6.09, 5.27, 16.43], [-4.53, 6.19, 17.49], [-13.7, -0.88, 6.59], [-12.18, -1.75, 8.68], [-13.71, -2.63, 9.84], [-13.71, -0.87, 11.03], [-12.18, -1.76, 13.12], [-13.69, -0.9, 15.24], [-15.21, 5.27, 16.45], [-12.16, -1.77, 17.62], [-1.52, 4.4, 6.59], [-13.71, 0.89, 8.68], [-1.52, 2.64, 9.84], [-1.52, 4.4, 11.03], [-13.71, 0.88, 13.12], [-1.54, 4.4, 15.21], [-1.5, 2.62, 16.41], [-13.68, 0.9, 17.51], [-3.04, 7.04, 6.59], [-1.52, 6.16, 8.68], [-3.05, 5.28, 9.84], [-3.04, 7.04, 11.03], [-1.52, 6.16, 13.12], [-3.04, 7.04, 15.23], [-3.05, 5.25, 16.4], [-1.51, 6.17, 17.58], [-9.79, 6.06, 31.91], [-7.09, 6.57, 31.9], [-0.49, 1.68, 30.53], [-8.06, 4.34, 30.21], [-4.14, 7.14, 29.83], [-12.73, 5.49, 29.84], [-4.75, 0.87, 28.67], [-9.84, -0.11, 28.68], [-1.59, 7.62, 28.33], [-8.48, 6.31, 28.01], [-12.8, -0.69, 26.63], [-1.8, 1.43, 26.63], [-9.41, 4.07, 24.56], [-6.7, 4.59, 24.57], [-1.7, 7.54, 23.55], [-8.34, 6.29, 22.92], [-3.89, 4.48, 22.75], [-12.63, 3.54, 23.15], [-5.66, 6.52, 21.87], [-10.36, 5.81, 20.7], [-13.68, -1.56, 21.04], [-7.89, 3.52, 19.95], [-13.44, 4.15, 19.72], [-3.21, 6.89, 19.73], [-9.03, 2.1, 31.91], [-6.33, 2.62, 31.9], [-1.25, 5.63, 30.53], [-7.3, 0.38, 30.21], [-3.38, 3.18, 29.83], [-11.97, 1.53, 29.84], [-5.51, 4.82, 28.67], [-10.6, 3.85, 28.68], [-0.82, 3.67, 28.33], [-7.72, 2.35, 28.01], [-13.56, 3.27, 26.63], [-2.56, 5.38, 26.63], [-8.65, 0.11, 24.56], [-5.94, 0.63, 24.57], [-14.14, 0.56, 23.2], [-7.86, 2.36, 22.92], [-2.58, 1.2, 22.64], [-11.0, -1.44, 22.48], [-4.6, 2.71, 19.68], [-10.36, 1.77, 21.92], [-1.36, 5.46, 21.71], [-6.34, -0.15, 19.7], [-11.9, 0.23, 19.59], [-1.46, 3.25, 19.76]], "largest_force_eV_per_A": 0.027}, "notes_on_the_results": {"warnings": ["The interface has rearranged, moving an atom of Te in ZrTe₅ by 1.7 Å. The work includes that, and another search could end elsewhere."]}, "run_times": ["structure search with the learned potential PET-MAD and D3 (160 atoms): 308 s on 16 vCPUs (AMD EPYC).", "r²SCAN+rVV10 relaxation of a slab in our DFT code, 3 runs (48 to 160 atoms): 45 to 461 s each on 16 vCPUs (AMD EPYC).", "r²SCAN+rVV10 single point of a slab in our DFT code, 3 runs (48 to 160 atoms): 25 to 202 s each on 16 vCPUs (AMD EPYC)."]}